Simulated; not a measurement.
{"formula": "PbCdInCl5", "space_group": "C2/c", "property": "relaxed structure and formation energy", "method": {"name": "r²SCAN+rVV10", "program": "dft"}, "notes": ["A learned potential took the relaxation's first steps, and DFT finished it. No distortion of lower symmetry was looked for, except any that an order of spins or orbitals brings, so the crystal may be unstable against one.", "The values with spin–orbit coupling rest on a further run, with no atom moved. All the others leave it out. In our tests on four compounds of Pb, formation energies lay 0.12 eV per atom below measured enthalpies on average without the coupling, and 0.03 below with it.", "The hull is built from a list of measured and predicted phases of these elements, in the same method. Most of those were relaxed by a learned potential and then loosely by DFT, which in a few left the potential's cell as it was.", "Without spin–orbit coupling, which lowers free atoms of Tl, Pb, Bi and Po, the cohesive energy is too high.", "A label such as Cl1 counts that element's sites, in the structure's order.", "The formation energy is relative to fcc Pb, hcp Cd, fcc In and Cl₂ molecules.", "Our list of phases has no other structure of this formula, so none was compared.", "Without spin–orbit coupling, the gap in r²SCAN+rVV10 of a halide of Tl or Pb is typically about 10% too narrow.", "With spin–orbit coupling a gap in r²SCAN+rVV10 is usually too narrow, so it needn't be nearer the real one than the gap without."], "values": {"formation_energy_eV_per_atom": -1.244, "energy_above_hull_meV_per_atom": 99, "cohesive_energy_eV_per_atom": 2.95, "band_gap_eV": 3.28, "gap_is_direct": false, "least_direct_gap_eV": 3.36, "density_g_per_cm3": 4.06, "volume_Å3_per_atom": 31.26, "magnetic_order": "none", "formation_energy_with_spin_orbit_eV_per_atom": -1.202, "band_gap_with_spin_orbit_eV": 3.01, "least_direct_gap_with_spin_orbit_eV": 3.04, "dimensions_of_bonding": 3, "is_polar": false, "nearest_neighbours_Å": {"Cd–Cl": 2.48, "Pb–Cl": 2.81, "In–Cl": 2.88}, "neighbours": {"Pb": "6 Cl (2 at 2.81 and 4 at 2.91 Å) [PbCl₆ octahedron, angles 78 to 102°]", "Cd": "4 Cl at 2.48 Å [CdCl₄ tetrahedron, angles 99 to 119°]", "In": "3 Cl (1 at 2.88 and 2 at 3.08 Å) [InCl₃, flat, with angles of 77 and 155°; 2 more Cl at 3.52 Å]", "Cl1": "2 Pb at 2.81 Å and 1 In at 2.88 Å", "Cl2": "1 Cd at 2.48 Å, 1 Pb at 2.91 Å and 1 In at 3.08 Å", "Cl3": "1 Cd at 2.48 Å and 1 Pb at 2.91 Å (Cd–Cl–Pb 123°)"}, "lowest_mixture_of_other_formulas": [{"formula": "CdInCl3", "space_group": "Pnma", "share_of_atoms": 0.625, "formation_energy_eV_per_atom": -1.271, "structure_is_by_analogy": true}, {"formula": "PbCl2", "space_group": "Pnma", "share_of_atoms": 0.375, "formation_energy_eV_per_atom": -1.464, "structure_is_from": "the Materials Project"}], "energy_above_that_mixture_meV_per_atom": 99}, "structure": {"cell": {"a": 8.947, "b": 12.307, "c": 9.785, "beta": 111.81}, "sites": [["Pb", "4a", 0, 0, 0], ["Cd", "4e", 0, 0.3242, 0.25], ["In", "4e", 0, 0.6533, 0.25], ["Cl", "4e", 0, 0.8877, 0.25], ["Cl", "8f", 0.1382, 0.2082, 0.1258], ["Cl", "8f", 0.1796, 0.4264, 0.4674]], "relaxed_in": "r²SCAN+rVV10", "before_relaxation": {"source": "a calculated one from the Alexandria database", "space_group": "C2/c", "cell": {"a": 9.276, "b": 12.594, "c": 10.254, "beta": 113.22}, "sites": [["Pb", "4a", 0, 0, 0], ["Cd", "4e", 0, 0.3196, 0.25], ["In", "4e", 0, 0.6623, 0.25], ["Cl", "4e", 0, 0.8989, 0.25], ["Cl", "8f", 0.1315, 0.2063, 0.1277], ["Cl", "8f", 0.1768, 0.436, 0.4459]]}}, "notes_on_the_results": {"notes": ["Through its 6 Cl, Pb shares corners with 2 Pb (Pb–Cl–Pb 121°), 4 Cd and 4 In. Through its 4 Cl, Cd shares corners with 4 Pb and 2 In. Through its 3 Cl, In shares corners with 4 Pb and 2 Cd.", "No moments survive from a start with parallel spins.", "The band gap is indirect, from a point near k = (0, 0.33, 0) to the zone-boundary point k = (0.5, 0.5, −0.5). The least direct gap lies at a point near k = (0.39, 0.47, −0.46). Here k is in the reciprocal axes of the conventional cell."], "on_the_method": {"known_error": "On compounds with a large volume per atom in our tests, it missed measured formation enthalpies by 0.06 eV per atom and volumes by 1.7% on average. Its competing phases and elements may have used any of our builds. Put on one zero, their energies agreed within 0.13 meV per atom in nine of ten, but about one magnetic run in fifty ended in another state."}}, "run_times": {"relaxation_and_ground_state": ["The learned potential PET-MAD, first guess at the structure, which DFT may not use (16 atoms): 10 s on 4 vCPUs (Intel Xeon).", "r²SCAN+rVV10 single point, 2 runs (16 atoms): 5 s (3×3×3 k-mesh, spin-polarised) and 20 s (84 k-points) on 16 vCPUs.", "r²SCAN+rVV10 single point (16 atoms, 16 k-points): 15 s on 4 vCPUs (Intel Xeon).", "r²SCAN+rVV10 relaxation (16 atoms, 3×3×3 k-mesh, 8 steps): 31 s on 16 vCPUs (Intel Xeon).", "r²SCAN+rVV10 single point with band energies, 3 runs (16 atoms, 3×3×3 k-mesh): from 9 s (bands at 17 k-points) to 17 s (bands at 57 k-points) on 16 vCPUs (Intel Xeon), summing to 40 s.", "r²SCAN+rVV10+SOC single point with band energies, 2 runs (16 atoms, 16 k-points): 23 s (bands at 14 k-points) and 26 s (with a search for the band edges over many further k-points) on 16 vCPUs (Intel Xeon).", "Together these used 40 vCPU-minutes."]}}